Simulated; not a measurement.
{"formula": "ErRh2Si2", "space_group": "I4/mmm", "property": "optical response and colour of a metal", "method": {"name": "r²SCAN", "program": "our DFT code", "known_error": "In our tests on 21 metals, its reflectance near 633 nm missed the measured one by 4 percentage points in the median, but by 19 to 28 in copper, TiN and AuAl₂, and in an earlier test by 38 in VN."}, "notes": ["The spectrum is that of independent particles, without local fields or spin–orbit coupling. The free electrons' damping isn't calculated, but taken as 0.1 eV. The transitions between bands are smeared by 0.1 eV, and their lifetimes, which would smooth peaks and dips, are left out.", "A reflectance is a flat surface's at normal incidence, and the colour is that of its mirror reflection in daylight. They and ε are means over polarisations. The film is free-standing and has that mean ε, and the sunlight is AM1.5G. The sphere is far smaller than the wavelength, and a value for a range is a mean over photon energy.", "The 4f electrons of Er are held in the core, so every transition from or to them is missing.", "The lowest plasmon is taken as the first energy at which ε₁ rises through zero with an ε₂ under 2, or under 5 if that zero is sharp. The strongest peak of energy loss can lie far higher. Over 8 eV ε₁ often grazes zero, so the plasmon can be many eV wide, and another zero could have counted. Its energy hasn't been tested against measurement.", "The remaining notes are on the crystal's structure and ground state.", "Er is calculated as trivalent, with its 4f electrons held in the core, so their moment and levels are left out. Its PAW file is pslibrary's, regenerated with an added f projector that was set by agreement with VASP."], "structure": {"cell": {"a": 4.022, "c": 9.894}, "sites": [["Er", "2a", 0, 0, 0], ["Rh", "4d", 0, 0.5, 0.25], ["Si", "4e", 0, 0, 0.3785]], "relaxed_in": "r²SCAN", "starting_structure": "a calculated one from the Materials Project"}, "values": {"unscreened_plasma_energy_of_free_electrons_eV": 4.41, "least_unscreened_plasma_energy_over_polarisations_eV": 3.81, "polarisation_of_plasmon_and_onset": "along c", "lowest_plasmon_eV": 17.04, "interband_onset_eV": null, "reflectance_percent": {"450 nm": 43, "550 nm": 55, "633 nm": 57, "650 nm": 59}, "permittivity_at_633_nm": {"ε1": -2.8, "ε2": 18}, "interband_ε2": {"0.5 eV": 42, "0.75 eV": 37, "1 eV": 37, "1.25 eV": 25, "1.5 eV": 21, "2 eV": 17, "3 eV": 9.5, "5 eV": 7.1}, "plasmonic_quality_−ε1/ε2_at_633_nm": 0.16, "colour_CIELAB": {"L*": 79, "a*": -4, "b*": 11, "C*": 12}, "sunlight_absorbed_by_an_opaque_piece_percent": 42, "daylight_through_a_10_nm_film_percent": 28, "width_of_hyperbolic_range_eV": 0.0, "absorption_of_a_small_sphere_in_water_um2_per_um3": {"400 to 700 nm": 22, "700 to 1350 nm": 4.8}, "mean_interband_ε2_from_800_to_2500_nm": 32}, "ground_state": {"method": "r²SCAN", "program": "our DFT code", "energy_above_hull_meV_per_atom": 0, "magnetic_order_without_4f_moments": "none"}, "repeats": [{"of": "a metal's optical spectrum", "report": ["Where the record gives no value, any figure that this repeat has for it isn't a value either.", "Optical spectrum by independent particles, in VASP with r²SCAN, on the structure that r²SCAN relaxed in our DFT code, without local fields or spin–orbit coupling. It takes from our DFT code what the highest bands add to ε₁. The free electrons' damping isn't calculated, but taken as 0.1 eV. VASP smears the transitions by 0.19 eV, against 0.1 in our DFT code, so more of the lowest ones' absorption can show at 0.5 eV.", "The free electrons' plasma energy is 4.37 eV (3.8 across c and 5.4 along c). The plasmon is given for light polarised along c, where the crystal conducts best. That polarisation's ε₁ first rises through zero at 2.85 eV, but with an ε₂ of 4.4 that is too damped to count as a plasmon. With such a loss a zero counts only if its width is under a fifth of its energy, and this one's width is 0.66 eV. The lowest zero that is sharp, or has little loss, is the plasmon at 17.06 eV.", "The transitions between bands give a mean ε₂ of 43 at 0.5 eV, 33 at 1 eV, 17 at 2 eV, 9.6 at 3 eV and 7.2 at 5 eV. For light polarised along c, their ε₂ is already over 1 at 0.3 eV, the lowest energy that is looked at, so no onset is given. A clear window, in which it stays under 1 just above the plasmon, is looked for only where the plasmon lies under 5 eV.", "At 633 nm (1.96 eV) the mean ε is −2.2 + 18i, so that −ε₁/ε₂ is 0.13, and a flat surface reflects 57%, as a mean over polarisations. By axis, ε is 0.46 + 21i across c and −7.7 + 11i along c. By axis it reflects 54% across c and 62% along c, a contrast of 8 points.", "It reflects 44% at 450 nm, 55% at 550 nm and 58% at 650 nm. In daylight that is a lightness L* of 79, with a* = −3 (red is positive and green negative) and b* = 10 (yellow is positive and blue negative), for a chroma of 11.", "An opaque piece absorbs 42% of sunlight (AM1.5G), and a free film 10 nm thick, with its ε averaged over directions, would pass 29% of daylight.", "A sphere of it in water, far smaller than the wavelength, has a cross-section for absorption, in μm² for each μm³, of 21 from 400 to 700 nm and 4.8 from 700 to 1350 nm, as means over photon energy. Between 0.5 and 5 eV its most prominent peak is at 2.71 eV, where it is 33 and ε is −2.0 + 4.8i for the polarisation that absorbs most. By 5 eV it has risen further, to 51. The sphere's plasmon needs ε₁ near −3.5 and a small ε₂.", "From 800 to 2500 nm the transitions between bands give a mean ε₂ of 31. Within that range their ε₂ is 43 at 0.5 eV, 37 at 0.75 eV, 33 at 1 eV, 26 at 1.25 eV and 21 at 1.5 eV.", "From 0.69 eV to 2.01 eV, ε₁ is negative for one polarisation and positive for another, and that is the widest of several such stretches. But to count as hyperbolic it has to be larger in size than ε₂ in both, and no such range is 0.05 eV wide. Within that stretch it comes nearest at 0.92 eV, where ε is 10 + 29i across c and −40 + 53i along c.", "These values are from the mean of the spectra on several k-meshes, whose plasma energies are 4.3, 4.4 and 4.4 eV.", "The f projector that our DFT code uses for Er was set by agreement with VASP, so the two codes aren't wholly independent here."]}], "notes_on_the_results": {"notes": ["The free electrons' plasma energy is 4.41 eV (3.8 across c and 5.4 along c). The plasmon is given for light polarised along c, where the crystal conducts best. That polarisation's ε₁ first rises through zero at 2.86 eV, but with an ε₂ of 4.4 that is too damped to count as a plasmon. With such a loss a zero counts only if its width is under a fifth of its energy, and this one's width is 0.75 eV. The lowest zero that is sharp, or has little loss, is the plasmon at 17.04 eV.", "For light polarised along c, the ε₂ of the transitions between bands is already over 1 at 0.3 eV, the lowest energy that is looked at, so no onset is given. A clear window, in which it stays under 1 just above the plasmon, is looked for only where the plasmon lies under 5 eV.", "At 633 nm, depending on the polarisation, it reflects 55% across c and 62% along c, a contrast of 7 points.", "Between 0.5 and 5 eV, a small sphere of it in water absorbs with its most prominent peak at 2.68 eV, where its cross-section for each volume is 34 μm² per μm³ and ε is −2.4 + 4.6i for the polarisation that absorbs most. By 5 eV that cross-section has risen further, to 52. The sphere's plasmon needs ε₁ near −3.5 and a small ε₂.", "From 0.68 eV to 1.89 eV, ε₁ is negative for one polarisation and positive for another, and that is the widest of several such stretches. But to count as hyperbolic it has to be larger in size than ε₂ in both, and no such range is 0.05 eV wide. Within that stretch it comes nearest at 0.88 eV, where ε is 12 + 29i across c and −42 + 61i along c."]}, "run_times": {"this_property": ["Our DFT code, r²SCAN single point with independent-particle optics (5 atoms, 864 k-points, 40 empty bands): 3.9 min on 4 vCPUs (AMD EPYC)."]}}